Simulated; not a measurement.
{"formula": "TlAcTeO6", "space_group": "P-31c", "property": "effective masses", "method": {"name": "r²SCAN without spin–orbit coupling or phonons, as the bare bands' conductivity masses, averaged over each edge's carriers at 300 K", "program": "The DFT code and BoltzTraP2 26.3.1"}, "notes": ["A carrier's mass is the harmonic mean over directions.", "The distance to the next band is the least at one k-point, among the states within 0.1 eV of the edge.", "Spin–orbit coupling on its heavy atoms can change the masses markedly.", "Coordinates of k are in the reciprocal axes of the conventional cell.", "The remaining notes are on the crystal's structure and ground state.", "The gap in r²SCAN is typically 20 to 30% too narrow, by our tests."], "caution": "Some of these results are doubtful; see the notes after them.", "values": {"electron_mass_mₑ": 0.43, "electron_masses_by_direction_mₑ": {"in the ab plane": 0.4, "along c": 0.51}, "electron_density_of_states_mass_mₑ": 0.42, "effective_density_of_conduction_states_at_300_K_per_cm3": 6.8e+18, "conduction_bottom_at": "Γ", "distance_to_the_next_conduction_band_eV": 0.87, "hole_mass_mₑ": 6.0, "hole_masses_by_direction_mₑ": {"in the ab plane": 7.5, "along c": 4.3}, "hole_density_of_states_mass_mₑ": 15, "effective_density_of_valence_states_at_300_K_per_cm3": 1.4e+21, "valence_top_at": "near k = (0.34, 0.32, 0.49)", "distance_to_the_next_valence_band_eV": 0.0}, "structure": {"cell": {"a": 5.56, "c": 10.496}, "sites": [["Tl", "2c", "1/3", "2/3", 0.25], ["Ac", "2b", 0, 0, 0], ["Te", "2d", "2/3", "1/3", 0.25], ["O", "12i", 0.0435, 0.388, 0.6435]], "relaxed_in": "r²SCAN", "starting_structure": "a calculated one from the Alexandria database"}, "ground_state": {"method": "r²SCAN", "program": "dft", "energy_above_hull_meV_per_atom": 0, "magnetic_order": "none"}, "notes_on_the_results": {"notes": ["HSE06 puts the valence top at Γ, so the holes' masses may differ from these."], "on_the_method": {"known_error": "We have no test on bands as narrow as its holes', whose masses depend strongly on the functional, and whose real carriers often hop as small polarons, while in our tests the electrons' masses of 12 semiconductors were 8% off HSE06's."}}, "run_times": {"this_property": ["r²SCAN single point with band energies, 2 runs (18 atoms, 48 k-points): 16 s (bands at 1 k-point) and 37 s (bands at 35 k-points) on 4 vCPUs (Intel Xeon).", "r²SCAN single point with band energies, 4 runs (18 atoms, 48 k-points): from 15 s (bands at 204 k-points) to 48 s (bands at 320 k-points) on 16 vCPUs, summing to 2.0 min.", "BoltzTraP2, band interpolation and Boltzmann transport (18 atoms, 7 bands, 465 irreducible k-points): 6 s on 4 vCPUs (Intel Xeon).", "Together these used 36 vCPU-minutes."]}}